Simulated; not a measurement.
{"formula": "InAs", "space_group": "F-43m", "property": "lattice thermal conductivity", "of": {"temperature_K": 600}, "method": {"name": "the phonons' Boltzmann equation with three-phonon, four-phonon and isotope scattering, and wave-like tunnelling between branches, on forces from r²SCAN+rVV10", "program": "The DFT code, phono3py 4.13 and FourPhonon 1.3, with our own scripts for the force constants", "known_error": "In our test of r²SCAN near 300 K on 44 crystals that are bonded in three dimensions, it lay typically 13% above single crystals' measured values and 50% above polycrystals', and one in ten was off by a factor of 2."}, "notes": ["The conductivity is a mean over directions, for the perfect lattice as it is at 0 K, whether or not that survives to this temperature.", "The force constants were fitted to the forces in 76 randomly displaced supercells, without the long-range forces of Born charges, for which the crystal's gap in r²SCAN+rVV10 is too narrow.", "The strongest bonds set the cubic forces' share, which says little of a loosely held atom.", "The carriers' medians are weighted by the heat that each mode carries, and that of the free path needn't be the product of the other two. These medians follow whichever modes still carry the heat, so more scattering can raise them.", "Branches are counted from the lowest at each wavevector.", "The phonons' mesh has 9,261 wavevectors, and a listed mode's share of the heat is that of all its equivalent wavevectors together. The modes nearest Γ also stand for the longer waves that the mesh misses, so their shares, and those of the lowest frequencies, depend on the mesh. The four-phonon rates are sampled at random, so the lifetime and share of a mode that is scattered mostly that way can be far off.", "Tunnelling between branches is in the conductivity, and is left out of the shares of the heat and of the medians. Tunnelling isn't calculated again for any figure in grains, with one isotope or without four-phonon scattering.", "The grains' walls are taken to scatter every phonon.", "Wavevectors q are in the reciprocal axes of the conventional cell."], "caution": "The crystal's structure or ground state is in some doubt; see the notes after the results.", "structure": {"cell": {"a": 6.083}, "sites": [["In", "4a", 0, 0, 0], ["As", "4c", 0.25, 0.25, 0.25]], "relaxed_in": "r²SCAN+rVV10", "starting_structure": "a measured one from the Crystallography Open Database"}, "values": {"conductivity_W_per_m_K": 11, "isotopically_pure_conductivity_W_per_m_K": 11, "conductivity_in_100_nm_grains_W_per_m_K": 4.7, "lattice_thermal_diffusivity_mm2_per_s": 7.3, "isochoric_heat_capacity_MJ_per_m3_K": 1.45, "heat_carriers": {"median_free_path_nm": 170, "median_speed_km_per_s": 2.2, "median_lifetime_ps": 69, "percent_of_heat_capacity_that_carries_half_the_heat": 0.92}, "frequency_below_which_heat_is_carried_cm-1": {"50%": 36, "90%": 77}, "percent_of_heat_by_frequency_cm-1": {"0 to 20": 15, "20 to 40": 41, "40 to 60": 25, "60 to 80": 8, "80 to 100": 3, "100 to 120": 2, "over 120": 4}, "percent_of_heat_by_branch": {"1": 25, "2": 32, "3": 41, "4": 1, "5": 0, "6": 0}, "modes_that_carry_the_most_heat": [{"branch": 3, "at": "q = (1/21, 1/21, 1/21)", "equivalent_wavevectors": 8, "frequency_cm-1": 20, "speed_km_per_s": 4.4, "lifetime_ps": 320, "percent_of_heat": 6.9}, {"branch": 3, "at": "q = (1/7, 1/21, 1/21)", "equivalent_wavevectors": 24, "frequency_cm-1": 36, "speed_km_per_s": 4.1, "lifetime_ps": 120, "percent_of_heat": 4.6}, {"branch": 3, "at": "q = (2/21, 2/21, 0)", "equivalent_wavevectors": 12, "frequency_cm-1": 31, "speed_km_per_s": 4.1, "lifetime_ps": 180, "percent_of_heat": 3.9}, {"branch": 3, "at": "q = (2/21, 0, 0)", "equivalent_wavevectors": 6, "frequency_cm-1": 20, "speed_km_per_s": 3.9, "lifetime_ps": 300, "percent_of_heat": 3.4}, {"branch": 2, "at": "q = (1/21, 1/21, 1/21)", "equivalent_wavevectors": 8, "frequency_cm-1": 9, "speed_km_per_s": 1.9, "lifetime_ps": 680, "percent_of_heat": 2.8}, {"branch": 1, "at": "q = (1/21, 1/21, 1/21)", "equivalent_wavevectors": 8, "frequency_cm-1": 9, "speed_km_per_s": 1.9, "lifetime_ps": 680, "percent_of_heat": 2.8}, {"branch": 2, "at": "q = (1/7, 1/21, 1/21)", "equivalent_wavevectors": 24, "frequency_cm-1": 20, "speed_km_per_s": 2.2, "lifetime_ps": 170, "percent_of_heat": 1.9}, {"branch": 1, "at": "q = (1/7, 1/21, 1/21)", "equivalent_wavevectors": 24, "frequency_cm-1": 18, "speed_km_per_s": 2.4, "lifetime_ps": 140, "percent_of_heat": 1.8}], "heat_capacity_weighted_anharmonic_linewidth_percent_of_frequency": 2.3, "cubic_forces_at_classical_thermal_displacements_percent_of_harmonic": 27, "four_phonon_percent_of_heat_carrying_phonons_scattering": 37, "tunnelling_percent_of_conductivity": 1}, "measured": ["The measured thermal conductivity of the lattice is 30 W/(m K), at 300 K (quoted by Toher et al., arXiv:1407.7789, 2014).", "Defects scatter too, so a real sample's value tends to lie below a perfect crystal's."], "ground_state": {"method": "r²SCAN+rVV10", "program": "dft", "energy_above_hull_meV_per_atom": 0, "magnetic_order": "none"}, "notes_on_the_results": {"notes": ["The conductivity would be 72% higher without four-phonon scattering, and 1% lower in the relaxation-time approximation.", "Our own correction for the longest sound waves, which phono3py's mesh samples poorly, gives 10% of the conductivity.", "A separate calculation of its harmonic spectrum, by frozen waves, found no imaginary mode at its own wavevectors.", "The remaining notes are on the crystal's structure and ground state.", "In r²SCAN+rVV10, a gap as narrow as this crystal's is often half the real one, or less."]}, "run_times": {"this_property": ["Drawing of randomly displaced supercells: 1 s on 4 vCPUs (AMD EPYC).", "r²SCAN+rVV10 single point, 44 runs: from 11 s (22 atoms, 18 k-points) to 33 s (32 atoms, 9 k-points) on 16 vCPUs, summing to 14 min.", "r²SCAN+rVV10 single point, 36 runs: from 20 s (16 atoms, 12 k-points) to 66 s (18 atoms, 16 k-points) on 4 vCPUs (AMD EPYC), summing to 23 min.", "phono3py and FourPhonon, phonon Boltzmann transport with three-phonon scattering and randomly sampled four-phonon processes, after a fit of force constants to given forces (2 atoms, 9,261 three-phonon q-points): 82 s on 16 vCPUs (AMD EPYC).", "Together these used 5.6 vCPU-hours."]}}